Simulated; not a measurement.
{"formula": "Fe5Ga", "space_group": "Cmmm", "property": "magnetic moments under pressure", "method": {"name": "r²SCAN, from cells of slightly less and more volume with the shape and atoms relaxed, at 0 K", "program": "dft", "known_error": "In our tests of r²SCAN on three strongly magnetic metals, the net moment's fall with pressure was within 12% of the measured one in two of them, but three times too small in YFe₂, and in 29 crystals whose d ln m/d ln V was 1 or more, another meta-GGA found no magnetic order in half, and typically differed by a factor of two in the rest."}, "notes": ["The remaining notes are on the crystal's structure and ground state.", "r²SCAN puts the magnetic metals Cr, Fe and Co too low in energy beside many of their compounds, so one that has been made can seem unstable, most of all where that element is among its competing phases.", "r²SCAN can give a metal moments that are too large, or that the real one lacks, and can choose the wrong order."], "caution": "Some of these results are doubtful; see the notes after them.", "structure": {"cell": {"a": 3.978, "b": 11.902, "c": 3.063}, "sites": [["Fe", "2a", 0, 0, 0], ["Fe", "4i", 0, 0.329, 0], ["Fe", "4j", 0, 0.1637, 0.5], ["Ga", "2c", 0.5, 0, 0.5]], "relaxed_in": "r²SCAN", "starting_structure": "a calculated one from the Alexandria database"}, "values": {"log_moment_slope_with_log_volume": 0.62, "hydrostatic_bulk_modulus_GPa": 158}, "ground_state": {"method": "r²SCAN", "program": "dft", "energy_above_hull_meV_per_atom": 23, "magnetic_order": "ferromagnetic"}, "notes_on_the_results": {"notes": ["With 2% less and more volume (steps of 0.02 in ln V), and the shape and atoms relaxed, in the same magnetic order, the pressure changes by +3.21 and −3.11 GPa, which is a bulk modulus of 158 GPa. Each 1% of volume changes a by 0.25%, b by 0.24% and c by 0.51%.", "The integral of the spin density's size, which is 2.46 μB per atom, changes by −1.33% when squeezed and by +1.13% when stretched, so d ln m/d ln V is 0.62. The net moment changes by −0.170 and +0.128 μB per formula unit.", "Its elastic constants give a hydrostatic bulk modulus of 148 GPa instead, so the modulus and any slopes are rough.", "The remaining notes are on the crystal's structure and ground state.", "The crystal lies 23 meV per atom above another structure of this formula, one built by analogy with a form of Fe₄GaAl, in space group C2/m."]}, "run_times": {"this_property": ["r²SCAN relaxation in a fixed cell, 8 runs (6 atoms, 1,188 k-points, spin-polarised): from 13 s to 22 s (both of those: 3 steps) on 16 vCPUs (AMD EPYC), summing to 2.3 min."]}}